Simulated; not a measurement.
{"formula": "GaGeV8S16", "space_group": "P-4m2", "property": "orbital make-up of the electronic states", "method": {"name": "r²SCAN, with Löwdin's projections of the states", "program": "our DFT code", "known_error": "In our tests on 61 crystals, our DFT code and VASP agreed within 0.05 eV on a centre and 1 point on a share nine times in ten, but another choice of orbitals often changes a share by 10 to 60% of itself, and typically moves a centre by 0.1 eV, or by 0.3 for an early metal's d and 0.7 for a metal's p."}, "notes": ["Our DFT code projects the states on free atoms' orbitals, made orthogonal by Löwdin's method, and our own script averages over energy, so counts and shares are approximate.", "A shell's centre is the mean energy of the middle 80% of its filled states, over all its element's atoms, and its marks are the means around their 10% and 90% points. Its count includes its share of the bonds, so a formally empty shell has one too.", "Energies are from the valence-band top, and states are counted down to −17 eV. A shell may have gaps between its marks, so its centre is a mean and needn't be a level. Weight in a distant band can pull a mark far out, and the centre too.", "The shares of the highest filled and the lowest empty state are means over any states that are degenerate with them. Those within 0.3 eV can differ, since a flatter band nearby can outweigh that state.", "The rest of the states lies in shells that aren't named, such as most elements' outer s, or in no orbital, as between the atoms. Most metals' empty p shells aren't projected on, so their neighbours' counts and shares take in part of that weight.", "The remaining notes are on the crystal's structure and ground state.", "r²SCAN can choose the wrong magnetic order, or give one to a crystal that really has none."], "caution": "The crystal's structure or ground state is in some doubt; see the notes after the results.", "structure": {"cell": {"a": 6.9, "c": 9.719}, "sites": [["Ga", "1a", 0, 0, 0], ["Ge", "1c", 0.5, 0.5, 0.5], ["V", "4j", 0.2169, 0, 0.3924], ["V", "4k", 0.2901, 0.5, 0.8956], ["S", "4j", 0.2535, 0, 0.6262], ["S", "4j", 0.2745, 0, 0.1337], ["S", "4k", 0.2348, 0.5, 0.6357], ["S", "4k", 0.2434, 0.5, 0.1289]], "relaxed_in": "r²SCAN", "starting_structure": "a calculated one from the Materials Project"}, "values": {"filled_shells": {"Ga 4s": {"electrons_per_atom": 1.0, "centre_eV": -8.61, "lower_mark_eV": -14.3, "upper_mark_eV": -4.3}, "Ga 4p": {"electrons_per_atom": 1.7, "centre_eV": null, "lower_mark_eV": null, "upper_mark_eV": -2.5}, "Ge 4s": {"electrons_per_atom": 1.3, "centre_eV": -11.07, "lower_mark_eV": -15.4, "upper_mark_eV": -6.3}, "Ge 4p": {"electrons_per_atom": 2.1, "centre_eV": null, "lower_mark_eV": null, "upper_mark_eV": -3.0}, "V 3d": {"electrons_per_atom": 3.8, "centre_eV": -2.43, "lower_mark_eV": -6.2, "upper_mark_eV": -0.4}, "S 3p": {"electrons_per_atom": 4.6, "centre_eV": -3.75, "lower_mark_eV": -5.9, "upper_mark_eV": -2.0}}, "shares_within_0.3_eV_of_the_valence_band_top_percent": {"V 3d": 79, "S 3p": 17, "the rest": 3}, "shares_within_0.3_eV_of_the_conduction_band_bottom_percent": {"V 3d": 84, "S 3p": 12, "the rest": 4}, "shares_of_the_highest_filled_state_percent": {"V 3d": 75, "S 3p": 19, "Ge 4p": 1, "the rest": 5}, "shares_of_the_lowest_empty_state_percent": {"V 3d": 85, "S 3p": 9, "Ge 4s": 1, "the rest": 5}, "other_spins_edge_below_the_valence_band_top_eV": 0.13, "other_spins_edge_above_the_conduction_band_bottom_eV": 0.1, "top_and_bottom_have_opposite_spins": false}, "ground_state": {"method": "r²SCAN", "program": "our DFT code", "energy_above_hull_meV_per_atom": 2, "magnetic_order": "ferrimagnetic"}, "notes_on_the_results": {"notes": ["Part of Ga 4p lies far down, among the s bands, which pull its lower mark down to −13.8 eV, and can pull its centre too, which comes out at −7.52 eV, so neither is given as a value.", "Part of Ge 4p lies far down, among the s bands, which pull its lower mark down to −14.1 eV, and can pull its centre too, which comes out at −7.48 eV, so neither is given as a value.", "The remaining notes are on the crystal's structure and ground state.", "In its magnetic order, a distortion strains the crystal by up to 0.3% and shifts atoms by up to 0.03 Å, which is averaged out in the structure that is given.", "Calculated moments can open a gap as narrow as this crystal's in one that is really a metal, as r²SCAN's do in TaSe₂, though a real gap may also be wider."]}, "run_times": {"this_property": ["Our DFT code, r²SCAN single point with density of states (26 atoms, 75 k-points, 384-point k-mesh for the density of states, spin-polarised): 6.9 min on 16 vCPUs (Intel Xeon)."]}}